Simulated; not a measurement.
{"property": "binding energies and charge levels of a defect pair", "host": "4H-SiC", "formula": "SiC", "space_group": "P6_3mc", "defect": "P on a site of Si next to an interstitial C", "symbol": "P_Si–C_i", "method": "The defects' values and the gaps are calculated by DFT, and not measured. The main ones are the hybrid HSE06's, with r²SCAN's beside them where those were obtained. The program is the DFT code, a plane-wave PAW code, at 420 eV, with one mean-value k-point in each supercell. In every functional the cell is held at r²SCAN's lattice, and the host's sites and the distances between them are r²SCAN's. At each charge r²SCAN relaxed many starts in the small cell (sites, bonds made or broken, spins and random moves), and the best of those in the main cell. HSE06 then relaxed the best few at the charges that might be stable, with further starts where a carrier might settle on one atom. In the main cell the lowest states' energies add r²SCAN's change from that k-point to a 2×2×2 mesh. Charged cells have Kumagai and Oba's correction (Phys. Rev. B 89, 195205), by our own code, with the static permittivity. Band edges are the perfect crystal's in the same functional, a hybrid's from a coarse mesh plus r²SCAN's change to a fine one, and they aren't shifted to the measured gap. As a check of the size, r²SCAN's lowest structures were relaxed again in the large cell. There is no spin–orbit coupling, dispersion term or vibrational energy. Each run's spin is collinear and fixed. Open shells with no net spin were tried only on dangling bonds in a covalent crystal, or where some moments had turned over by themselves. Holes on separate anions were mostly tried only with parallel spins, so their net spin is undecided.", "known_error": "Against 60 measured levels of pairs, most of them in Si and none a deep one in an oxide, this method's HSE06 missed by 0.09 eV on average and by at most 0.42, so close levels or spins may be in the wrong order, and 14 of the 60 came out metastable or at or beyond a band's edge. Against 18 measured binding energies HSE06 missed by 0.21 eV on average and by at most 0.74, nearly always binding too strongly. Other functionals' values weren't checked against measurements. Levels in wide-gap oxides and nitrides are probably less sure, since they move with the share of exact exchange. The large cell moved about 95% of r²SCAN's levels and bindings by 0.09 eV or less, though it tends to move a layered host's further. Searching 61 defects again, with three times the random moves, found a lower state in HSE06 for 5 of them, by 0.2 to 0.5 eV, and at 7 of 183 stable charges.", "definitions": "The two parts are nearest neighbours of their kinds of site, and an interstitial lies beside its partner or on an atom beside it. A binding energy is the separate parts' energy less the pair's, so it's positive where they attract. At a fixed charge the parts share it in the cheapest way that their counted states allow, which may leave a hole (h⁺) or an electron (e⁻) to the crystal. At a given Fermi level each has its own stable charge, and electrons come and go at that level. A neutral defect is the lowest of its neutral state and its charged ones with their carriers given to the crystal, at the band's edge or self-trapped. Each charge has the lowest sites, shape and spin that were found for it, so a level may join states on unlike sites. Levels are thermodynamic. Stable charges, structures and unlabelled values are HSE06's. A level at or just beyond an edge is of a localised state, and may lie inside the real gap, above all where HSE06's is too narrow. Another functional's values are for the same charges, from its own valence band, and may lie outside its own gap. They're left out where no such state was obtained in it, or its lowest isn't counted. A state isn't counted if a carrier has over 30% of its weight spread on the far half of the atoms, so shallow, hydrogen-like levels are missing, and such a donor or acceptor shows as charged across the gap. Nor is one in which the host breaks down at an extreme charge, by joining its anions with more holes than the parts bring or by further atoms leaving their sites, though most that have a milder charge's shape do count, as do most pairs with v_O at +2. Such states weren't searched in full. A state's energy is its cell's less the perfect cell's, with its electrons exchanged at the valence band's top and no reservoir for its atoms. Its nearest atoms are in Å from its middle. An atom's moment is the spin in its share of the cell, which can be a neighbour's dangling bond's. A small v is a vacancy.", "notes_with_values_in_HSE06_unless_they_name_another_method": ["Some of these results are doubtful; see the notes after them."], "band_gap_eV": {"HSE06": 3.14, "r2SCAN": 2.6}, "binding_energies": {"at_fixed_charge": [{"reaction": "P_Si(+1) + C_i(+2) → P_Si–C_i(+3)", "binding_eV": {"HSE06": -1.21, "r2SCAN": -1.15, "r2SCAN_in_the_large_cell": -1.15}}, {"reaction": "P_Si(+1) + C_i(+1) → P_Si–C_i(+2)", "binding_eV": {"HSE06": -0.42, "r2SCAN": -0.37, "r2SCAN_in_the_large_cell": -0.35}}, {"reaction": "P_Si(+1) + C_i(0) → P_Si–C_i(+1)", "binding_eV": {"HSE06": 0.41, "r2SCAN": 0.42, "r2SCAN_in_the_large_cell": 0.39}}, {"reaction": "P_Si(+1) + C_i(-1) → P_Si–C_i(0)", "binding_eV": {"HSE06": 1.38, "r2SCAN": 1.33, "r2SCAN_in_the_large_cell": 1.36}}, {"reaction": "P_Si(+1) + C_i(-2) → P_Si–C_i(-1)", "binding_eV": {"HSE06": 2.08, "r2SCAN": 2.04, "r2SCAN_in_the_large_cell": 1.95}}], "by_fermi_level_in_HSE06": [{"fermi_level": "the valence band's top", "reaction": "P_Si(+1) + C_i(+2) → P_Si–C_i(+3)", "binding_eV": {"HSE06": -1.21}}, {"fermi_level": "mid-gap", "reaction": "P_Si(+1) + C_i(0) + e⁻ → P_Si–C_i(0)", "binding_eV": {"HSE06": 0.41}}, {"fermi_level": "the conduction band's bottom", "reaction": "P_Si(+1) + C_i(-2) → P_Si–C_i(-1)", "binding_eV": {"HSE06": 2.08}}], "between_neutral_defects_in_HSE06": {"binding_eV": {"HSE06": 1.98}, "with_their_carriers_in_the_crystal": ["P_Si(+1)"]}}, "stable_charges_in_HSE06": [3, 2, 1, 0, -1], "charge_transition_levels": [{"transition": "(+3/+2)", "above_valence_band_eV": {"HSE06": 0.2, "r2SCAN": -0.15, "r2SCAN_in_the_large_cell": -0.16}, "below_conduction_band_in_HSE06_eV": 2.94}, {"transition": "(+2/+1)", "above_valence_band_eV": {"HSE06": 0.74, "r2SCAN": 0.37, "r2SCAN_in_the_large_cell": 0.37}, "below_conduction_band_in_HSE06_eV": 2.4}, {"transition": "(+1/0)", "above_valence_band_eV": {"HSE06": 1.57, "r2SCAN": 1.27, "r2SCAN_in_the_large_cell": 1.26}, "below_conduction_band_in_HSE06_eV": 1.57}, {"transition": "(0/-1)", "above_valence_band_eV": {"HSE06": 2.08, "r2SCAN": 1.7, "r2SCAN_in_the_large_cell": 1.68}, "below_conduction_band_in_HSE06_eV": 1.06}], "parts_alone": {"P_Si": {"stable_charges_in_HSE06": [1], "charge_transition_levels": []}, "C_i": {"stable_charges_in_HSE06": [2, 1, 0, -1, -2], "charge_transition_levels": [{"transition": "(+2/+1)", "above_valence_band_eV": {"HSE06": 0.99, "r2SCAN": 0.63, "r2SCAN_in_the_large_cell": 0.63}, "below_conduction_band_in_HSE06_eV": 2.15}, {"transition": "(+1/0)", "above_valence_band_eV": {"HSE06": 1.56, "r2SCAN": 1.15, "r2SCAN_in_the_large_cell": 1.11}, "below_conduction_band_in_HSE06_eV": 1.58}, {"transition": "(0/-1)", "above_valence_band_eV": {"HSE06": 2.54, "r2SCAN": 2.18, "r2SCAN_in_the_large_cell": 2.23}, "below_conduction_band_in_HSE06_eV": 0.6}, {"transition": "(-1/-2)", "above_valence_band_eV": {"HSE06": 2.78, "r2SCAN": 2.41, "r2SCAN_in_the_large_cell": 2.27}, "below_conduction_band_in_HSE06_eV": 0.36}]}}, "states": [{"method": "HSE06, with r²SCAN's change to the finer mesh in its energy", "charge": 3, "stable_for_fermi_levels_eV": [0.0, 0.2], "net_spin_μB": 0, "structure": "One P lies 0.32 Å from a 4-fold site of Si, with 4 C at 1.77 to 1.80 Å. One C lies 0.64 Å from a 4-fold site of C, with 1 C at 1.26 Å, 1 P at 1.78 Å and 1 Si at 2.00 Å. Those two atoms are 1.78 Å apart. Of the host's other atoms, these have drawn apart: Si–C from 1.89 to 2.57 Å.", "energy_eV": {"HSE06": -366.231}, "of_which_Kumagai_Oba_correction_eV": 1.66, "nearest_atoms": ["C -0.66 -0.38 -0.46", "P 0.66 0.38 0.46", "C -1.63 -0.94 0.11", "C 1.97 -0.63 -0.18", "C 0.44 2.02 -0.18", "C 0.41 0.24 2.24", "Si -1.11 -0.64 -2.39", "Si -1.23 -2.74 0.55", "Si -2.99 0.31 0.55"], "next_state_found": {"method": "HSE06, with r²SCAN's change to the finer mesh in its energy", "higher_by_eV": {"HSE06": 0.03}, "net_spin_μB": 0, "structure": "One P lies 0.32 Å from a 4-fold site of Si, with 4 C at 1.77 to 1.79 Å. One C lies 0.65 Å from a 4-fold site of C, with 1 C at 1.26 Å and 2 Si at 1.90 to 1.92 Å. Those two atoms are 2.66 Å apart. Of the host's other atoms, these have drawn apart: Si–C from 1.89 to 2.63 Å and Si–C from 1.89 to 2.65 Å."}}, {"method": "HSE06, with r²SCAN's change to the finer mesh in its energy", "charge": 2, "stable_for_fermi_levels_eV": [0.2, 0.74], "net_spin_μB": 1, "structure": "One P lies 0.30 Å from a 4-fold site of Si, with 4 C at 1.76 to 1.80 Å. One C lies 0.67 Å from a 4-fold site of C, with 1 C at 1.31 Å, 1 P at 1.76 Å and 1 Si at 1.88 Å. Those two atoms are 1.76 Å apart. Of the host's other atoms, these have drawn apart: Si–C from 1.89 to 2.51 Å. Its largest moments, in μB, are 0.58 on C.", "energy_eV": {"HSE06": -366.033}, "of_which_Kumagai_Oba_correction_eV": 0.801, "nearest_atoms": ["P -0.18 -0.09 -0.86", "C 0.18 0.09 0.86", "C -0.66 -0.39 1.74", "C -0.23 1.63 -1.27", "C 1.29 -1.01 -1.26", "C -1.71 -0.98 -1.18", "Si 1.51 0.86 1.93", "Si -0.31 -2.16 2.09", "Si -2.03 0.80 2.08"], "next_state_found": {"method": "HSE06, with r²SCAN's change to the finer mesh in its energy", "higher_by_eV": {"HSE06": 0.11}, "net_spin_μB": 1, "structure": "One P lies 0.43 Å from a 4-fold site of Si, with 4 C at 1.67 to 1.79 Å. One C lies 0.81 Å from a 4-fold site of C, with 1 C at 1.28 Å and 1 P at 1.67 Å. Those two atoms are 1.67 Å apart. Its largest moments, in μB, are 0.45 on C and 0.15 on C."}}, {"method": "HSE06, with r²SCAN's change to the finer mesh in its energy", "charge": 1, "stable_for_fermi_levels_eV": [0.74, 1.57], "net_spin_μB": 2, "structure": "One P lies on a 4-fold site of Si, with 4 C at 1.70 to 1.82 Å. One C lies 0.69 Å from a 4-fold site of C, with 1 C at 1.36 Å, 1 P at 1.70 Å and 1 Si at 1.82 Å. Those two atoms are 1.70 Å apart. Of the host's other atoms, these have drawn apart: C–Si from 1.88 to 2.55 Å. Its largest moments, in μB, are 0.69 on C and 0.60 on C.", "energy_eV": {"HSE06": -365.296}, "of_which_Kumagai_Oba_correction_eV": 0.228, "nearest_atoms": ["P 0.00 -0.19 -0.83", "C 0.00 0.19 0.83", "C -0.01 -0.87 1.69", "C 0.00 1.52 -1.36", "C 1.48 -1.15 -1.25", "C -1.48 -1.16 -1.25", "Si 0.00 1.68 1.88", "Si 1.67 -1.38 2.07", "Si -1.68 -1.39 2.07"], "next_state_found": {"method": "HSE06, with r²SCAN's change to the finer mesh in its energy", "higher_by_eV": {"HSE06": 0.07}, "net_spin_μB": 0, "structure": "One P lies on a 4-fold site of Si, with 4 C at 1.70 to 1.82 Å. One C lies 0.69 Å from a 4-fold site of C, with 1 C at 1.36 Å, 1 P at 1.70 Å and 1 Si at 1.82 Å. Those two atoms are 1.70 Å apart. Of the host's other atoms, these have drawn apart: C–Si from 1.88 to 2.56 Å. Its largest moments, in μB, are 0.54 on C and -0.50 on C. With opposed moments it may be a broken-symmetry stand-in, in which case the true spin state and the gaps to other spins may differ."}}, {"method": "HSE06, with r²SCAN's change to the finer mesh in its energy", "charge": 0, "stable_for_fermi_levels_eV": [1.57, 2.08], "net_spin_μB": 1, "structure": "One C lies between the sites, with 1 C at 1.40 Å, 1 P at 1.66 Å and 3 Si at 1.99 to 2.24 Å. One P lies 0.42 Å from a 4-fold site of Si, with 4 C at 1.66 to 1.82 Å. Those two atoms are 1.66 Å apart. Its largest moments, in μB, are 0.47 on C and 0.13 on C.", "energy_eV": {"HSE06": -363.729}, "of_which_Kumagai_Oba_correction_eV": 0, "nearest_atoms": ["C 0.00 0.83 0.03", "P 0.00 -0.83 -0.03", "C 0.02 1.76 -1.02", "C 1.51 -1.41 -0.81", "C -1.50 -1.43 -0.81", "C 0.01 -0.74 1.79", "Si 0.01 1.24 1.98", "Si -1.57 2.35 -0.22", "Si 1.61 2.37 -0.23"], "next_state_found": {"method": "HSE06, with r²SCAN's change to the finer mesh in its energy", "higher_by_eV": {"HSE06": 0.24}, "net_spin_μB": 1, "structure": "One P lies on a 4-fold site of Si, with 4 C at 1.68 to 1.82 Å. One C lies 0.81 Å from a 4-fold site of C, with 1 C at 1.41 Å, 1 P at 1.68 Å and 2 Si at 1.91 to 2.10 Å. Those two atoms are 1.68 Å apart. Its largest moments, in μB, are 0.36 on C and 0.22 on C."}}, {"method": "HSE06, with r²SCAN's change to the finer mesh in its energy", "charge": -1, "stable_for_fermi_levels_eV": [2.08, 3.14], "net_spin_μB": 0, "structure": "One C lies between the sites, with 1 C at 1.45 Å, 1 P at 1.62 Å and 2 Si at 1.92 to 2.08 Å. One P lies 0.38 Å from a 4-fold site of Si, with 4 C at 1.62 to 1.82 Å. Those two atoms are 1.62 Å apart.", "energy_eV": {"HSE06": -361.647}, "of_which_Kumagai_Oba_correction_eV": 0.101, "nearest_atoms": ["C -0.03 0.81 0.04", "P 0.03 -0.81 -0.04", "C 0.07 1.77 -1.05", "C -1.46 -1.48 -0.83", "C 1.54 -1.44 -0.82", "C 0.04 -0.77 1.78", "Si 0.04 1.21 1.92", "Si -1.50 2.26 -0.23", "Si 1.62 2.32 -0.25"], "next_state_found": {"method": "HSE06", "higher_by_eV": {"HSE06": 0.52}, "net_spin_μB": 0, "structure": "One P lies on a 4-fold site of Si, with 4 C at 1.65 to 1.84 Å. One C lies 0.85 Å from a 4-fold site of C, with 1 C at 1.48 Å, 1 P at 1.65 Å and 2 Si at 1.91 to 1.95 Å. Those two atoms are 1.65 Å apart."}}], "search": {"charges_tried": [-3, -2, -1, 0, 1, 2, 3, 4, 5], "r2SCAN_relaxations_in_the_small_cell": 609, "r2SCAN_relaxations_in_the_main_cell": 57, "HSE06_relaxations": 23}, "host_crystal": {"lattice": "relaxed in r²SCAN", "primitive_cell_Å": ["3.0775 0.0000 0.0000", "-1.5388 2.6652 0.0000", "0.0000 0.0000 10.0765"], "atoms_Å": ["Si 0.0000 0.0000 10.0762", "Si 0.0000 0.0000 5.0380", "Si 0.0000 1.7768 2.5194", "Si 1.5388 0.8884 7.5577", "C 0.0000 0.0000 1.8885", "C 0.0000 0.0000 6.9268", "C 0.0000 1.7768 4.4143", "C 1.5388 0.8884 9.4526"], "static_permittivity_in_r2SCAN_xx_yy_zz": [9.7, 9.7, 10.4], "supercells": {"small": {"atoms": 96, "nearest_image_Å": 10.7}, "main": {"atoms": 160, "nearest_image_Å": 12.3, "matrix": [[0, 4, 0], [2, -1, -1], [-5, -2, 0]], "k_point": [0.188, 0.145, 0.25]}, "large": {"atoms": 320, "nearest_image_Å": 15.9}}}, "notes_on_the_results": {"notes_with_values_in_HSE06_unless_they_name_another_method": ["P_Si–C_i(+1) has another spin within 0.1 eV, so its spin is undecided.", "C_i(0) has another spin within 0.1 eV, so its spin is undecided."]}, "run_times": ["search of many r²SCAN relaxations, four at a time, in the small cell, 14 runs (96 to 97 atoms): 518 to 1,886 s each on 16 vCPUs (AMD EPYC, Intel Xeon).", "r²SCAN relaxation, in the main cell, 58 runs: 25 to 120 s each on 8 vCPUs (AMD EPYC, Intel Xeon).", "HSE06 band edges, in the primitive cell (8 atoms): 8 s on 32 vCPUs (AMD EPYC).", "r²SCAN band edges, in the primitive cell, 2 runs (8 atoms): 6 to 10 s each on 32 vCPUs (AMD EPYC).", "HSE06 relaxation, in the main cell, 24 runs: 5 to 11 s each on one H100.", "r²SCAN single point, in the main cell on 2×2×2 k-points, 35 runs: 25 to 139 s each on 16 vCPUs (AMD EPYC, Intel Xeon).", "r²SCAN single point, in the main cell, 13 runs: 21 to 118 s each on 8 vCPUs (AMD EPYC, Intel Xeon).", "r²SCAN relaxation, in the large cell: 31 s on 32 vCPUs (AMD EPYC).", "r²SCAN relaxation, in the large cell, 5 runs: 5 to 6 s each on one H100."]}